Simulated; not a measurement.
{"formula": "Ga2O3", "crystal": "β-Ga2O3", "space_group": "C2/m", "property": "how much a point defect lowers the lattice thermal conductivity", "of": {"defect": "In on Ga's site", "site": "4i (0.3412, 0, 0.1853)", "charge": 0, "unpaired_electrons": 0, "guest's_distance_from_that_site_in_r²SCAN_Å": 0.04, "masses_amu": {"In": 114.8, "Ga": 69.7}, "1e20_per_cm3_as_percent_of_the_atoms": 0.11}, "series": ["Defects on Ga's site in β-Ga2O3, at a charge of 0, as scatterers of heat", "In on Ga's site in β-Ga2O3, at each charge, as a scatterer of heat", "In on Ga's site in different crystals, at a charge of 0, as a scatterer of heat"], "method": {"programs": "VASP 6.6.1 for the forces, phono3py 4.13 for three-phonon scattering and the Boltzmann equation, FourPhonon 1.3 for four-phonon scattering, and our own scripts for the sum over the three lowest branches, isotope scattering (by Tamura's formula), relaxations, force constants and T-matrix", "steps": ["The defect's spin and starting structure were taken from a separate search of ours in VASP, among several structures.", "It was relaxed in r²SCAN in supercells of 90 and 160 sites, and from r²SCAN's structure in HSE06 and in PBEsol in 90, each at that method's own lattice constants. Its distances and stretching constants are given for the large supercell in r²SCAN, and for the small one in the other two.", "In each of those, force constants were calculated for the guest and its first neighbours, and for any far-moved or spin-bearing atoms and their neighbours, by moves of ±0.02 Å, with symmetry used for equivalent atoms. In r²SCAN's small supercell that was done for the nearest 16 atoms, out to about the second neighbours, and every method takes the outer ones' part from there. HSE06 and PBEsol take the change from the small supercell to the large one from r²SCAN. Further out, to about 9 Å, the change in the force constants comes from the defect's strain and the pure crystal's third-order constants.", "Each phonon's rate of scattering is the T-matrix's, which holds to all orders for one defect in an endless crystal (after Mingo and others, 2010). It's averaged over the defect's orientations, multiplied by the concentration, and added to the phonon's other rates. A rate that is given for a frequency is a weighted mean over the phonons within about 12% of it, each scaled to it as the fourth power (or within about 20% and as the square, for the pure crystal's). So near a sharp resonance it can be far from the rate at that very frequency. Mass and bonds interfere, so their separate parts don't add up to the whole. A resonance here is a frequency at which one scattering channel's phase shift rises through an odd multiple of π/2, where that channel scatters as strongly as it can. It may be sharp or very broad, and is counted only if the shift goes on by at least 0.1π before it falls back. The shifts are found with the crystal's spectrum smoothed over about 0.2% of its highest frequency, so a resonance that needs a sharper feature of that spectrum, such as a flat band's edge, isn't counted. In 200 tests on coarser grids of frequencies and wavevectors, 96% gave the same result within 3%. In the others the lowest resonance moved by up to 60%, or was found on only one grid.", "The pure crystal was relaxed in each method, at 0 K and with no thermal expansion. HSE06's was relaxed in r²SCAN with the hybrid's change in the forces and stress added, as found in a supercell of 90 atoms.", "Its harmonic force constants come from moving each atom by ±0.02 Å, in r²SCAN in a supercell of 160 atoms. HSE06's and PBEsol's are those, plus the method's own difference from r²SCAN in 90 atoms. Each supercell has one k-point, away from Γ, and a cutoff of 420 eV. The dipoles' long-range part has VASP's Born charges in PBEsol, and the electronic permittivity in r²SCAN from our DFT code. It's multiplied by 1.05 in HSE06 and 0.91 in PBEsol, as fitted to their distant force constants.", "Its third- and fourth-order constants were fitted to the forces in small, randomly shaken supercells, in r²SCAN and in PBEsol. HSE06 has no fit of its own. It takes r²SCAN's, with the third order multiplied by 0.99, the ratio of the two methods' cubic forces in one shaken supercell.", "The conductivity is the lattice's alone, with three-phonon, four-phonon and natural isotope scattering, and is a mean over directions unless one is named. Relaxation times were summed over a mesh of 2,990 wavevectors, except in the three lowest branches, which our own script summed over 6,000 distinct ones that crowd towards Γ. There the three- and four-phonon rates are interpolated, with the three-phonon ones near Γ calculated on meshes two and four times as fine. For longer waves than were calculated, both are taken to fall as the square of the frequency. What the full solution of the Boltzmann equation adds to the relaxation times' result was taken from a mesh of 126 wavevectors, and the tunnelling between branches was added."], "known_error": "This method missed our pass mark against measurements at 300 K. For 11 impurities that give few free carriers, r²SCAN's added thermal resistivity is typically off by a factor of 1.6, either way, where the mark was 1.5. The worst three are off by 2.5 to 3, and the conductivity itself typically by 22%. Of 21 pairs of their samples that differ clearly, 15 are in the right order. A twelfth impurity gave no result. No oxide is in that check. The change in the force constants is cut off beyond the nearest atoms, in every method alike. Against r²SCAN's own forces for a frozen sound wave, on ten dopants, that put the bonds' part of the scattering off by about 10% in the middle of the acoustic band, and by a typical factor of 1.5 (2.7 at worst) at the lowest frequencies tested, either way. Against published calculations of 12 defects, r²SCAN's added resistivity is within 40% for nine. For three shallow dopants it's about two to four times smaller than theirs, which we haven't explained."}, "results": {"r²SCAN": {"mean_conductivity_at_300_K_W_per_m_K": {"pure": 19.0, "1e17 per cm³": 19.0, "1e18 per cm³": 19.0, "1e19 per cm³": 18.8, "1e20 per cm³": 17.3, "1e21 per cm³": 12.1}, "defects_per_cm3_that_lower_it_by": {"a tenth": 1.1e+20, "half": "over 1e21"}, "with_1e20_defects_per_cm3": {"fall_at_300_K_percent": 9.1, "added_thermal_resistivity_at_300_K_m_K_per_kW": 5.3, "conductivity_at_300_K_with_part_of_the_scattering_W_per_m_K": {"the change of mass alone": 18.3, "the change of the bonds alone": 18.2}, "other_conductivities_W_per_m_K": {"along a, at 300 K": {"pure": 14.1, "with_defects": 13.0}, "along b, at 300 K": {"pure": 24.5, "with_defects": 22.1}, "across a and b, at 300 K": {"pure": 18.6, "with_defects": 16.9}, "at 200 K": {"pure": 32.5, "with_defects": 27.8}, "at 400 K": {"pure": 13.6, "with_defects": 12.7}, "at 600 K": {"pure": 8.71, "with_defects": 8.35}, "with boundaries that limit free paths to 20 nm, at 300 K": {"pure": 6.17, "with_defects": 5.75}, "with boundaries that limit free paths to 100 nm, at 300 K": {"pure": 10.2, "with_defects": 9.2}, "with boundaries that limit free paths to 1000 nm, at 300 K": {"pure": 15.0, "with_defects": 13.4}}, "below_which_half_of_the_heat_is_carried_by_relaxation_times_at_300_K": {"frequency_THz": {"pure": 2.3}, "free_path_nm": {"pure": 79}}, "mean_scattering_rates_of_phonons_at_300_K_per_ns": {"1 THz": {"by_the_defects": 0.12, "by_their_mass_alone": 0.036, "by_their_bonds_alone": 0.064, "in_the_pure_crystal": 16}, "1.5 THz": {"by_the_defects": 0.77, "by_their_mass_alone": 0.21, "by_their_bonds_alone": 0.37, "in_the_pure_crystal": 36}, "2 THz": {"by_the_defects": 3.6, "by_their_mass_alone": 0.91, "by_their_bonds_alone": 1.5, "in_the_pure_crystal": 63}, "3 THz": {"by_the_defects": 46, "by_their_mass_alone": 7.9, "by_their_bonds_alone": 9.1, "in_the_pure_crystal": 130}, "4 THz": {"by_the_defects": 43, "by_their_mass_alone": 23, "by_their_bonds_alone": 23, "in_the_pure_crystal": 210}, "6 THz": {"by_the_defects": 34, "by_their_mass_alone": 14, "by_their_bonds_alone": 23, "in_the_pure_crystal": 320}}}, "lowest_resonance": {"frequency_THz": 3.2}, "the_guest's_neighbours": [{"to": "1 O", "distance_Å": 2.08, "stretching_constant_eV_per_Å2": 9.1}, {"to": "2 O", "distance_Å": 2.1, "stretching_constant_eV_per_Å2": 8.5}, {"to": "1 O", "distance_Å": 2.16, "stretching_constant_eV_per_Å2": 5.9}, {"to": "2 O", "distance_Å": 2.2, "stretching_constant_eV_per_Å2": 4.4}], "Ga's_neighbours_in_the_pure_crystal": [{"to": "3 O", "distance_Å": 1.95, "stretching_constant_eV_per_Å2": 6.1}, {"to": "1 O", "distance_Å": 2.01, "stretching_constant_eV_per_Å2": 3.3}, {"to": "2 O", "distance_Å": 2.08, "stretching_constant_eV_per_Å2": 1.2}], "principal_stiffnesses_against_moving_that_atom_alone_eV_per_Å2": {"In": [15.2, 22.2, 25.0], "Ga in the pure crystal": [13.7, 18.4, 19.8]}}, "HSE06": {"mean_conductivity_at_300_K_W_per_m_K": {"pure": 16.4, "1e17 per cm³": 16.4, "1e18 per cm³": 16.4, "1e19 per cm³": 16.3, "1e20 per cm³": 15.3, "1e21 per cm³": 11.2}, "defects_per_cm3_that_lower_it_by": {"a tenth": 1.5e+20, "half": "over 1e21"}, "with_1e20_defects_per_cm3": {"fall_at_300_K_percent": 7.1, "added_thermal_resistivity_at_300_K_m_K_per_kW": 4.7, "conductivity_at_300_K_with_part_of_the_scattering_W_per_m_K": {"the change of mass alone": 15.9, "the change of the bonds alone": 15.9}, "other_conductivities_W_per_m_K": {"along a, at 300 K": {"pure": 12.1, "with_defects": 11.4}, "along b, at 300 K": {"pure": 20.9, "with_defects": 19.3}, "across a and b, at 300 K": {"pure": 16.3, "with_defects": 15.1}, "at 200 K": {"pure": 27.7, "with_defects": 24.5}, "at 400 K": {"pure": 11.8, "with_defects": 11.2}, "at 600 K": {"pure": 7.61, "with_defects": 7.38}, "with boundaries that limit free paths to 20 nm, at 300 K": {"pure": 5.65, "with_defects": 5.34}, "with boundaries that limit free paths to 100 nm, at 300 K": {"pure": 9.04, "with_defects": 8.34}, "with boundaries that limit free paths to 1000 nm, at 300 K": {"pure": 13.1, "with_defects": 12.0}}, "below_which_half_of_the_heat_is_carried_by_relaxation_times_at_300_K": {"frequency_THz": {"pure": 2.2}, "free_path_nm": {"pure": 74}}, "mean_scattering_rates_of_phonons_at_300_K_per_ns": {"1 THz": {"by_the_defects": 0.11, "by_their_mass_alone": 0.035, "by_their_bonds_alone": 0.061, "in_the_pure_crystal": 21}, "1.5 THz": {"by_the_defects": 0.68, "by_their_mass_alone": 0.21, "by_their_bonds_alone": 0.36, "in_the_pure_crystal": 47}, "2 THz": {"by_the_defects": 3.0, "by_their_mass_alone": 0.93, "by_their_bonds_alone": 1.4, "in_the_pure_crystal": 82}, "3 THz": {"by_the_defects": 38, "by_their_mass_alone": 9.2, "by_their_bonds_alone": 6.6, "in_the_pure_crystal": 160}, "4 THz": {"by_the_defects": 43, "by_their_mass_alone": 26, "by_their_bonds_alone": 22, "in_the_pure_crystal": 280}, "6 THz": {"by_the_defects": 30, "by_their_mass_alone": 14, "by_their_bonds_alone": 19, "in_the_pure_crystal": 380}}}, "lowest_resonance": {"frequency_THz": 3.2}, "the_guest's_neighbours": [{"to": "3 O", "distance_Å": 2.09, "stretching_constant_eV_per_Å2": 8.7}, {"to": "1 O", "distance_Å": 2.16, "stretching_constant_eV_per_Å2": 5.8}, {"to": "2 O", "distance_Å": 2.19, "stretching_constant_eV_per_Å2": 4.3}], "Ga's_neighbours_in_the_pure_crystal": [{"to": "2 O", "distance_Å": 1.94, "stretching_constant_eV_per_Å2": 5.8}, {"to": "1 O", "distance_Å": 1.94, "stretching_constant_eV_per_Å2": 5.4}, {"to": "1 O", "distance_Å": 2.01, "stretching_constant_eV_per_Å2": 3.1}, {"to": "2 O", "distance_Å": 2.08, "stretching_constant_eV_per_Å2": 0.8}], "principal_stiffnesses_against_moving_that_atom_alone_eV_per_Å2": {"In": [15.4, 22.1, 25.2], "Ga in the pure crystal": [13.3, 17.4, 19.4]}}, "PBEsol": {"mean_conductivity_at_300_K_W_per_m_K": {"pure": 17.2, "1e17 per cm³": 17.2, "1e18 per cm³": 17.2, "1e19 per cm³": 17.0, "1e20 per cm³": 15.7, "1e21 per cm³": 11.1}, "defects_per_cm3_that_lower_it_by": {"a tenth": 1.2e+20, "half": "over 1e21"}, "with_1e20_defects_per_cm3": {"fall_at_300_K_percent": 8.6, "added_thermal_resistivity_at_300_K_m_K_per_kW": 5.5, "conductivity_at_300_K_with_part_of_the_scattering_W_per_m_K": {"the change of mass alone": 16.6, "the change of the bonds alone": 16.5}, "other_conductivities_W_per_m_K": {"along a, at 300 K": {"pure": 12.5, "with_defects": 11.5}, "along b, at 300 K": {"pure": 22.4, "with_defects": 20.3}, "across a and b, at 300 K": {"pure": 16.8, "with_defects": 15.3}, "at 200 K": {"pure": 29.1, "with_defects": 25.0}, "at 400 K": {"pure": 12.3, "with_defects": 11.6}, "at 600 K": {"pure": 7.93, "with_defects": 7.62}, "with boundaries that limit free paths to 20 nm, at 300 K": {"pure": 5.83, "with_defects": 5.45}, "with boundaries that limit free paths to 100 nm, at 300 K": {"pure": 9.48, "with_defects": 8.6}, "with boundaries that limit free paths to 1000 nm, at 300 K": {"pure": 13.8, "with_defects": 12.4}}, "below_which_half_of_the_heat_is_carried_by_relaxation_times_at_300_K": {"frequency_THz": {"pure": 2.2}, "free_path_nm": {"pure": 72}}, "mean_scattering_rates_of_phonons_at_300_K_per_ns": {"1 THz": {"by_the_defects": 0.15, "by_their_mass_alone": 0.042, "by_their_bonds_alone": 0.079, "in_the_pure_crystal": 18}, "1.5 THz": {"by_the_defects": 0.95, "by_their_mass_alone": 0.25, "by_their_bonds_alone": 0.46, "in_the_pure_crystal": 40}, "2 THz": {"by_the_defects": 4.9, "by_their_mass_alone": 1.2, "by_their_bonds_alone": 1.9, "in_the_pure_crystal": 70}, "3 THz": {"by_the_defects": 48, "by_their_mass_alone": 12, "by_their_bonds_alone": 15, "in_the_pure_crystal": 140}, "4 THz": {"by_the_defects": 41, "by_their_mass_alone": 22, "by_their_bonds_alone": 20, "in_the_pure_crystal": 230}, "6 THz": {"by_the_defects": 30, "by_their_mass_alone": 10, "by_their_bonds_alone": 22, "in_the_pure_crystal": 350}}}, "lowest_resonance": {"frequency_THz": 3.0}, "the_guest's_neighbours": [{"to": "1 O", "distance_Å": 2.08, "stretching_constant_eV_per_Å2": 8.7}, {"to": "2 O", "distance_Å": 2.1, "stretching_constant_eV_per_Å2": 8.2}, {"to": "1 O", "distance_Å": 2.16, "stretching_constant_eV_per_Å2": 5.6}, {"to": "2 O", "distance_Å": 2.2, "stretching_constant_eV_per_Å2": 4.3}], "Ga's_neighbours_in_the_pure_crystal": [{"to": "3 O", "distance_Å": 1.95, "stretching_constant_eV_per_Å2": 5.7}, {"to": "1 O", "distance_Å": 2.02, "stretching_constant_eV_per_Å2": 3.2}, {"to": "2 O", "distance_Å": 2.08, "stretching_constant_eV_per_Å2": 1.2}], "principal_stiffnesses_against_moving_that_atom_alone_eV_per_Å2": {"In": [14.4, 20.9, 23.7], "Ga in the pure crystal": [12.6, 16.7, 18.4]}}}, "agreement": "At 300 K, 1e20 of these defects per cm³ lower the mean conductivity by 9.1% in r²SCAN, 7.1% in HSE06 and 8.6% in PBEsol. So the methods agree closely on the added resistivity, whose largest value is 1.18 times the smallest. Beside that of the Ga that it replaces, the guest's mean stiffness is 20% higher in r²SCAN, 25% higher in HSE06 and 24% higher in PBEsol. In every method the changes of mass and of the bonds scatter about equally. The lowest resonance is at 3.2 THz in r²SCAN, 3.2 THz in HSE06 and 3.0 THz in PBEsol.", "structure": {"host": {"cell_in_Å": {"r²SCAN": {"a": 12.276, "b": 3.047, "c": 5.822, "β": 103.8}, "HSE06": {"a": 12.285, "b": 3.042, "c": 5.807, "β": 103.736}, "PBEsol": {"a": 12.273, "b": 3.049, "c": 5.811, "β": 103.733}}, "sites_in_r²SCAN": [["Ga", "4i", 0.0907, 0.0, 0.295], ["Ga", "4i", 0.3412, 0.0, 0.1853], ["O", "4i", 0.1647, 0.0, 0.6094], ["O", "4i", 0.1733, 0.0, 0.0629], ["O", "4i", 0.4963, 0.0, 0.7561]], "starting_structure": "a measured one from the Crystallography Open Database"}, "the_guest's_place_in_r²SCAN_as_fractions_of_the_cell": [0.344, 0.0, 0.192], "nearby_atoms_in_r²SCAN_in_Å_from_the_guest_with_x_along_a_and_y_in_the_plane_of_a_and_b": [["In", 0.0, 0.0, 0.0], ["O", 2.05, 0.0, 0.35], ["O", -0.43, -1.67, 1.2], ["O", -0.43, 1.67, 1.2], ["O", -2.02, 0.0, -0.78], ["O", 0.14, -1.62, -1.48], ["O", 0.14, 1.62, -1.48], ["Ga", -0.01, 3.09, -0.04], ["Ga", -0.01, -3.09, -0.04], ["Ga", -1.77, -1.54, -2.15], ["Ga", -1.77, 1.54, -2.15], ["O", 1.09, 0.0, 3.15], ["Ga", 0.11, -1.55, 2.95], ["Ga", 0.11, 1.55, 2.95], ["Ga", -3.3, 0.0, 0.58]]}, "notes": {"on all the methods": ["These values are for this defect alone, spread at random, with no clusters or precipitates. The higher concentrations may be far more than the crystal can dissolve.", "Spin–orbit coupling is left out.", "In r²SCAN, the added resistivity at 1e20 per cm³ changes by 3.2% without the finest mesh of wavevectors, by relaxation times, and by 0.34% if the second neighbours' own force constants come from the strain alone.", "One of the pure crystal's shear moduli can be found from its long waves in two ways, which elasticity requires to agree. As speeds of sound, they differ by 8% in r²SCAN, probably from errors in the supercell's most distant force constants. ", "The pure crystal's own force constants and scattering rates were calculated once beforehand, in 1,291 core-hours, which the runs below leave out."]}, "run_times": ["r²SCAN relaxation in VASP, 2 runs (90 atoms): 428 to 1,581 s each on 16 vCPUs (AMD EPYC, Intel Xeon).", "r²SCAN force constants in VASP, 5 runs (90 atoms): 1,468 to 2,685 s each on 16 vCPUs (AMD EPYC, Intel Xeon).", "the change in the force constants, and the supercell's stability, 4 runs: 2 s each on 4 vCPUs (AMD EPYC, Intel Xeon).", "r²SCAN relaxation in VASP (160 atoms): 1,969 s on 32 vCPUs (AMD EPYC).", "r²SCAN force constants in VASP, 5 runs (160 atoms): 2,271 to 4,247 s each on 32 vCPUs (AMD EPYC, Intel Xeon).", "the T-matrix, and the Boltzmann equation in phono3py, 3 runs: 127 to 151 s each on 16 vCPUs (AMD EPYC, Intel Xeon).", "the scattering's phase shifts, for any resonances, 3 runs: 51 to 85 s each on 16 vCPUs (AMD EPYC, Intel Xeon).", "HSE06 relaxation in VASP (90 atoms): 1,211 s on 32 vCPUs (AMD EPYC).", "HSE06 force constants in VASP, 5 runs (90 atoms): 2,612 to 4,072 s each on 32 vCPUs (AMD EPYC, Intel Xeon).", "PBEsol relaxation in VASP (90 atoms): 291 s on 16 vCPUs (AMD EPYC).", "PBEsol force constants in VASP (90 atoms): 2,719 s on 16 vCPUs (AMD EPYC)."]}